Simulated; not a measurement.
{"series": "A molecule breaks one of a surface atom's bonds (the proton's relay: none; the surface: Ge(111), with one H on each top Ge atom; the site: 1; the bond: to *Ge (a back bond); the atom's end groups: (OH)₃; the atom's bonds to the solid: 1; the added atom: Ge)", "what_changes": "the etchant", "about": "These values are gathered from the members' own records, and the series may have further members that aren't given here. A pair of members is compared in the methods that have both. The methods disagree on it if two put it in opposite orders, each by more than any stated margin, and it's otherwise too close to tell if one is within that margin. Signs are counted likewise. A percentage is null where the mean size is within the margin. Agreement between methods doesn't show that they're right.", "quantities": [{"quantity": "the barrier from the lowest earlier minimum on the surface to the saddle, in eV", "methods_and_checks": ["Plane-wave PAW DFT on slabs in VASP 6.6.1, with no zero-point terms. A learned potential proposed the structures, r²SCAN+rVV10 converged them, and any other method is a single point on those. Where 17 saddles from the same search were set against experiments, mostly for small molecules on silicon and metals, r²SCAN+rVV10's energy from the gas was off by 0.38 eV on average (70% of their mean size), and too low in 16. Against seven measured activation energies of eliminations from silanes, halodisilanes and germanes in the gas, r²SCAN+rVV10 with zero-point terms was off by 0.18 eV on average (8%), and missed our mark on the changes between like reactions (0.28 eV off, or about 100% of their mean size). On those molecules ωB97M-V (7%) and CCSD(T) (5%) met our marks. The highest step of one atom's removal didn't predict the measured activation energies of eight whole etches of Si and SiO₂, and missed our mark. Three of those, all by halogens or their atoms, had a stage for which no path to a stable product was found, and the other five were off by 0.8 eV on average (about 80%). These checks, and any counts of repeated searches, are from calculations in our DFT code, another code. The quickest 26 of 28 steps that were searched afresh in both codes had the same sort of outcome, though in one a search found only a part of the path. Their r²SCAN+rVV10 barriers and other energies differed by a mean 0.018 eV (under 2%), and by at most 0.05 eV but for two reaction energies (0.13 and 0.28 eV), whose searches probably found different products. The other 2 weren't compared. RPBE has no dispersion term, so can put a state that dispersion binds, as it does a large adsorbed molecule, far too high. The methods' agreement is therefore also counted without it. A value “on a cluster” is a hybrid's on the slab, corrected to the named method on a cluster that is cut from it, and so isn't independent of that hybrid's."], "members": [{"member": "HCl", "r²SCAN+rVV10": 1.51, "HSE06-D3(BJ)": 1.64, "rev-vdW-DF2": 1.48, "RPBE": 1.74, "ωB97M-V on a cluster": 1.78}, {"member": "HF", "r²SCAN+rVV10": 1.93, "HSE06-D3(BJ)": 2.15, "rev-vdW-DF2": 1.89, "RPBE": 2.0, "ωB97M-V on a cluster": 2.2}, {"member": "H₂O", "r²SCAN+rVV10": 1.78, "HSE06-D3(BJ)": 1.86, "rev-vdW-DF2": 1.73, "RPBE": 1.68, "ωB97M-V on a cluster": 1.96}], "agreement": {"margin": 0.03, "all methods but RPBE and ωB97M-V on a cluster": {"on_each_member's_sign": {"agree": 3, "disagree": 0}, "on_each_pair's_order": {"agree": 3, "disagree": 0}}, "all methods": {"on_each_member's_sign": {"agree": 3, "disagree": 0}, "on_each_pair's_order": {"agree": 2, "disagree": 1}}, "HSE06-D3(BJ) against r²SCAN+rVV10": {"on_each_member's_sign": {"agree": 3, "disagree": 0}, "on_each_pair's_order": {"agree": 3, "disagree": 0}, "mean_difference": 0.143, "mean_absolute_difference_as_percent_of_the_mean_size": 8.2, "mean_absolute_difference_in_changes_between_members_as_percent_of_their_mean_size": 33.3}, "rev-vdW-DF2 against r²SCAN+rVV10": {"on_each_member's_sign": {"agree": 3, "disagree": 0}, "on_each_pair's_order": {"agree": 3, "disagree": 0}, "mean_difference": -0.04, "mean_absolute_difference_as_percent_of_the_mean_size": 2.3, "mean_absolute_difference_in_changes_between_members_as_percent_of_their_mean_size": 4.8}, "RPBE against r²SCAN+rVV10": {"on_each_member's_sign": {"agree": 3, "disagree": 0}, "on_each_pair's_order": {"agree": 2, "disagree": 1}, "mean_difference": 0.0667, "mean_absolute_difference_as_percent_of_the_mean_size": 7.7, "mean_absolute_difference_in_changes_between_members_as_percent_of_their_mean_size": 78.6}, "ωB97M-V on a cluster against r²SCAN+rVV10": {"on_each_member's_sign": {"agree": 3, "disagree": 0}, "on_each_pair's_order": {"agree": 3, "disagree": 0}, "mean_difference": 0.24, "mean_absolute_difference_as_percent_of_the_mean_size": 13.8, "mean_absolute_difference_in_changes_between_members_as_percent_of_their_mean_size": 21.4}}}, {"quantity": "the largest rise on the whole way from the reactants to the products, any desorption included, in eV", "methods_and_checks": ["Plane-wave PAW DFT on slabs in VASP 6.6.1, with no zero-point terms. A learned potential proposed the structures, r²SCAN+rVV10 converged them, and any other method is a single point on those. Where 17 saddles from the same search were set against experiments, mostly for small molecules on silicon and metals, r²SCAN+rVV10's energy from the gas was off by 0.38 eV on average (70% of their mean size), and too low in 16. Against seven measured activation energies of eliminations from silanes, halodisilanes and germanes in the gas, r²SCAN+rVV10 with zero-point terms was off by 0.18 eV on average (8%), and missed our mark on the changes between like reactions (0.28 eV off, or about 100% of their mean size). On those molecules ωB97M-V (7%) and CCSD(T) (5%) met our marks. The highest step of one atom's removal didn't predict the measured activation energies of eight whole etches of Si and SiO₂, and missed our mark. Three of those, all by halogens or their atoms, had a stage for which no path to a stable product was found, and the other five were off by 0.8 eV on average (about 80%). These checks, and any counts of repeated searches, are from calculations in our DFT code, another code. The quickest 26 of 28 steps that were searched afresh in both codes had the same sort of outcome, though in one a search found only a part of the path. Their r²SCAN+rVV10 barriers and other energies differed by a mean 0.018 eV (under 2%), and by at most 0.05 eV but for two reaction energies (0.13 and 0.28 eV), whose searches probably found different products. The other 2 weren't compared. RPBE has no dispersion term, so can put a state that dispersion binds, as it does a large adsorbed molecule, far too high. The methods' agreement is therefore also counted without it. A value “on a cluster” is a hybrid's on the slab, corrected to the named method on a cluster that is cut from it, and so isn't independent of that hybrid's."], "members": [{"member": "HCl", "r²SCAN+rVV10": 1.51, "HSE06-D3(BJ)": 1.64, "rev-vdW-DF2": 1.48, "RPBE": 1.74, "ωB97M-V on a cluster": 1.78}, {"member": "HF", "r²SCAN+rVV10": 1.93, "HSE06-D3(BJ)": 2.15, "rev-vdW-DF2": 1.89, "RPBE": 2.0, "ωB97M-V on a cluster": 2.2}, {"member": "H₂O", "r²SCAN+rVV10": 1.78, "HSE06-D3(BJ)": 1.86, "rev-vdW-DF2": 1.73, "RPBE": 1.68, "ωB97M-V on a cluster": 1.96}], "agreement": {"margin": 0.03, "all methods but RPBE and ωB97M-V on a cluster": {"on_each_member's_sign": {"agree": 3, "disagree": 0}, "on_each_pair's_order": {"agree": 3, "disagree": 0}}, "all methods": {"on_each_member's_sign": {"agree": 3, "disagree": 0}, "on_each_pair's_order": {"agree": 2, "disagree": 1}}, "HSE06-D3(BJ) against r²SCAN+rVV10": {"on_each_member's_sign": {"agree": 3, "disagree": 0}, "on_each_pair's_order": {"agree": 3, "disagree": 0}, "mean_difference": 0.143, "mean_absolute_difference_as_percent_of_the_mean_size": 8.2, "mean_absolute_difference_in_changes_between_members_as_percent_of_their_mean_size": 33.3}, "rev-vdW-DF2 against r²SCAN+rVV10": {"on_each_member's_sign": {"agree": 3, "disagree": 0}, "on_each_pair's_order": {"agree": 3, "disagree": 0}, "mean_difference": -0.04, "mean_absolute_difference_as_percent_of_the_mean_size": 2.3, "mean_absolute_difference_in_changes_between_members_as_percent_of_their_mean_size": 4.8}, "RPBE against r²SCAN+rVV10": {"on_each_member's_sign": {"agree": 3, "disagree": 0}, "on_each_pair's_order": {"agree": 2, "disagree": 1}, "mean_difference": 0.0667, "mean_absolute_difference_as_percent_of_the_mean_size": 7.7, "mean_absolute_difference_in_changes_between_members_as_percent_of_their_mean_size": 78.6}, "ωB97M-V on a cluster against r²SCAN+rVV10": {"on_each_member's_sign": {"agree": 3, "disagree": 0}, "on_each_pair's_order": {"agree": 3, "disagree": 0}, "mean_difference": 0.24, "mean_absolute_difference_as_percent_of_the_mean_size": 13.8, "mean_absolute_difference_in_changes_between_members_as_percent_of_their_mean_size": 21.4}}}, {"quantity": "the saddle's energy from the gas, in eV", "methods_and_checks": ["Plane-wave PAW DFT on slabs in VASP 6.6.1, with no zero-point terms. A learned potential proposed the structures, r²SCAN+rVV10 converged them, and any other method is a single point on those. Where 17 saddles from the same search were set against experiments, mostly for small molecules on silicon and metals, r²SCAN+rVV10's energy from the gas was off by 0.38 eV on average (70% of their mean size), and too low in 16. Against seven measured activation energies of eliminations from silanes, halodisilanes and germanes in the gas, r²SCAN+rVV10 with zero-point terms was off by 0.18 eV on average (8%), and missed our mark on the changes between like reactions (0.28 eV off, or about 100% of their mean size). On those molecules ωB97M-V (7%) and CCSD(T) (5%) met our marks. The highest step of one atom's removal didn't predict the measured activation energies of eight whole etches of Si and SiO₂, and missed our mark. Three of those, all by halogens or their atoms, had a stage for which no path to a stable product was found, and the other five were off by 0.8 eV on average (about 80%). These checks, and any counts of repeated searches, are from calculations in our DFT code, another code. The quickest 26 of 28 steps that were searched afresh in both codes had the same sort of outcome, though in one a search found only a part of the path. Their r²SCAN+rVV10 barriers and other energies differed by a mean 0.018 eV (under 2%), and by at most 0.05 eV but for two reaction energies (0.13 and 0.28 eV), whose searches probably found different products. The other 2 weren't compared. RPBE has no dispersion term, so can put a state that dispersion binds, as it does a large adsorbed molecule, far too high. The methods' agreement is therefore also counted without it. A value “on a cluster” is a hybrid's on the slab, corrected to the named method on a cluster that is cut from it, and so isn't independent of that hybrid's."], "members": [{"member": "HCl", "r²SCAN+rVV10": 1.05, "HSE06-D3(BJ)": 1.2, "rev-vdW-DF2": 1.04, "RPBE": 1.61, "ωB97M-V on a cluster": 1.41}, {"member": "HF", "r²SCAN+rVV10": 1.29, "HSE06-D3(BJ)": 1.58, "rev-vdW-DF2": 1.3, "RPBE": 1.67, "ωB97M-V on a cluster": 1.66}, {"member": "H₂O", "r²SCAN+rVV10": 1.25, "HSE06-D3(BJ)": 1.38, "rev-vdW-DF2": 1.25, "RPBE": 1.48, "ωB97M-V on a cluster": 1.49}], "agreement": {"margin": 0.03, "all methods but RPBE and ωB97M-V on a cluster": {"on_each_member's_sign": {"agree": 3, "disagree": 0}, "on_each_pair's_order": {"agree": 3, "disagree": 0}}, "all methods": {"on_each_member's_sign": {"agree": 3, "disagree": 0}, "on_each_pair's_order": {"agree": 2, "disagree": 1}}, "HSE06-D3(BJ) against r²SCAN+rVV10": {"on_each_member's_sign": {"agree": 3, "disagree": 0}, "on_each_pair's_order": {"agree": 3, "disagree": 0}, "mean_difference": 0.19, "mean_absolute_difference_as_percent_of_the_mean_size": 15.9, "mean_absolute_difference_in_changes_between_members_as_percent_of_their_mean_size": 66.7}, "rev-vdW-DF2 against r²SCAN+rVV10": {"on_each_member's_sign": {"agree": 3, "disagree": 0}, "on_each_pair's_order": {"agree": 3, "disagree": 0}, "mean_difference": 0.0, "mean_absolute_difference_as_percent_of_the_mean_size": 0.6, "mean_absolute_difference_in_changes_between_members_as_percent_of_their_mean_size": 8.3}, "RPBE against r²SCAN+rVV10": {"on_each_member's_sign": {"agree": 3, "disagree": 0}, "on_each_pair's_order": {"agree": 2, "disagree": 1}, "mean_difference": 0.39, "mean_absolute_difference_as_percent_of_the_mean_size": 32.6, "mean_absolute_difference_in_changes_between_members_as_percent_of_their_mean_size": 137.5}, "ωB97M-V on a cluster against r²SCAN+rVV10": {"on_each_member's_sign": {"agree": 3, "disagree": 0}, "on_each_pair's_order": {"agree": 3, "disagree": 0}, "mean_difference": 0.323, "mean_absolute_difference_as_percent_of_the_mean_size": 27.0, "mean_absolute_difference_in_changes_between_members_as_percent_of_their_mean_size": 54.2}}}, {"quantity": "the adsorption energy, in eV", "methods_and_checks": ["Plane-wave PAW DFT on slabs in VASP 6.6.1, with no zero-point terms. A learned potential proposed the structures, r²SCAN+rVV10 converged them, and any other method is a single point on those. Where 17 saddles from the same search were set against experiments, mostly for small molecules on silicon and metals, r²SCAN+rVV10's energy from the gas was off by 0.38 eV on average (70% of their mean size), and too low in 16. Against seven measured activation energies of eliminations from silanes, halodisilanes and germanes in the gas, r²SCAN+rVV10 with zero-point terms was off by 0.18 eV on average (8%), and missed our mark on the changes between like reactions (0.28 eV off, or about 100% of their mean size). On those molecules ωB97M-V (7%) and CCSD(T) (5%) met our marks. The highest step of one atom's removal didn't predict the measured activation energies of eight whole etches of Si and SiO₂, and missed our mark. Three of those, all by halogens or their atoms, had a stage for which no path to a stable product was found, and the other five were off by 0.8 eV on average (about 80%). These checks, and any counts of repeated searches, are from calculations in our DFT code, another code. The quickest 26 of 28 steps that were searched afresh in both codes had the same sort of outcome, though in one a search found only a part of the path. Their r²SCAN+rVV10 barriers and other energies differed by a mean 0.018 eV (under 2%), and by at most 0.05 eV but for two reaction energies (0.13 and 0.28 eV), whose searches probably found different products. The other 2 weren't compared. RPBE has no dispersion term, so can put a state that dispersion binds, as it does a large adsorbed molecule, far too high. The methods' agreement is therefore also counted without it. A value “on a cluster” is a hybrid's on the slab, corrected to the named method on a cluster that is cut from it, and so isn't independent of that hybrid's."], "members": [{"member": "HCl", "r²SCAN+rVV10": -0.46, "HSE06-D3(BJ)": -0.44, "rev-vdW-DF2": -0.44, "RPBE": -0.13, "ωB97M-V on a cluster": -0.37}, {"member": "HF", "r²SCAN+rVV10": -0.64, "HSE06-D3(BJ)": -0.57, "rev-vdW-DF2": -0.59, "RPBE": -0.33, "ωB97M-V on a cluster": -0.55}, {"member": "H₂O", "r²SCAN+rVV10": -0.53, "HSE06-D3(BJ)": -0.48, "rev-vdW-DF2": -0.49, "RPBE": -0.2, "ωB97M-V on a cluster": -0.47}], "agreement": {"margin": 0.03, "all methods but RPBE and ωB97M-V on a cluster": {"on_each_member's_sign": {"agree": 3, "disagree": 0}, "on_each_pair's_order": {"agree": 3, "disagree": 0}}, "all methods": {"on_each_member's_sign": {"agree": 3, "disagree": 0}, "on_each_pair's_order": {"agree": 3, "disagree": 0}}, "HSE06-D3(BJ) against r²SCAN+rVV10": {"on_each_member's_sign": {"agree": 3, "disagree": 0}, "on_each_pair's_order": {"agree": 3, "disagree": 0}, "mean_difference": 0.0467, "mean_absolute_difference_as_percent_of_the_mean_size": 8.6, "mean_absolute_difference_in_changes_between_members_as_percent_of_their_mean_size": 27.8}, "rev-vdW-DF2 against r²SCAN+rVV10": {"on_each_member's_sign": {"agree": 3, "disagree": 0}, "on_each_pair's_order": {"agree": 3, "disagree": 0}, "mean_difference": 0.0367, "mean_absolute_difference_as_percent_of_the_mean_size": 6.7, "mean_absolute_difference_in_changes_between_members_as_percent_of_their_mean_size": 16.7}, "RPBE against r²SCAN+rVV10": {"on_each_member's_sign": {"agree": 3, "disagree": 0}, "on_each_pair's_order": {"agree": 3, "disagree": 0}, "mean_difference": 0.323, "mean_absolute_difference_as_percent_of_the_mean_size": 59.5, "mean_absolute_difference_in_changes_between_members_as_percent_of_their_mean_size": 11.1}, "ωB97M-V on a cluster against r²SCAN+rVV10": {"on_each_member's_sign": {"agree": 3, "disagree": 0}, "on_each_pair's_order": {"agree": 3, "disagree": 0}, "mean_difference": 0.08, "mean_absolute_difference_as_percent_of_the_mean_size": 14.7, "mean_absolute_difference_in_changes_between_members_as_percent_of_their_mean_size": 16.7}}}, {"quantity": "the reaction energy, in eV", "methods_and_checks": ["Plane-wave PAW DFT on slabs in VASP 6.6.1, with no zero-point terms. A learned potential proposed the structures, r²SCAN+rVV10 converged them, and any other method is a single point on those. Where 17 saddles from the same search were set against experiments, mostly for small molecules on silicon and metals, r²SCAN+rVV10's energy from the gas was off by 0.38 eV on average (70% of their mean size), and too low in 16. Against seven measured activation energies of eliminations from silanes, halodisilanes and germanes in the gas, r²SCAN+rVV10 with zero-point terms was off by 0.18 eV on average (8%), and missed our mark on the changes between like reactions (0.28 eV off, or about 100% of their mean size). On those molecules ωB97M-V (7%) and CCSD(T) (5%) met our marks. The highest step of one atom's removal didn't predict the measured activation energies of eight whole etches of Si and SiO₂, and missed our mark. Three of those, all by halogens or their atoms, had a stage for which no path to a stable product was found, and the other five were off by 0.8 eV on average (about 80%). These checks, and any counts of repeated searches, are from calculations in our DFT code, another code. The quickest 26 of 28 steps that were searched afresh in both codes had the same sort of outcome, though in one a search found only a part of the path. Their r²SCAN+rVV10 barriers and other energies differed by a mean 0.018 eV (under 2%), and by at most 0.05 eV but for two reaction energies (0.13 and 0.28 eV), whose searches probably found different products. The other 2 weren't compared. RPBE has no dispersion term, so can put a state that dispersion binds, as it does a large adsorbed molecule, far too high. The methods' agreement is therefore also counted without it. A value “on a cluster” is a hybrid's on the slab, corrected to the named method on a cluster that is cut from it, and so isn't independent of that hybrid's."], "members": [{"member": "HCl", "r²SCAN+rVV10": 0.04, "HSE06-D3(BJ)": 0.19, "rev-vdW-DF2": 0.13, "RPBE": -0.28, "ωB97M-V on a cluster": 0.12}, {"member": "HF", "r²SCAN+rVV10": 0.12, "HSE06-D3(BJ)": 0.3, "rev-vdW-DF2": 0.23, "RPBE": -0.2, "ωB97M-V on a cluster": 0.16}, {"member": "H₂O", "r²SCAN+rVV10": 0.38, "HSE06-D3(BJ)": 0.56, "rev-vdW-DF2": 0.48, "RPBE": 0.09, "ωB97M-V on a cluster": 0.43}], "agreement": {"margin": 0.03, "all methods but RPBE and ωB97M-V on a cluster": {"on_each_member's_sign": {"agree": 3, "disagree": 0}, "on_each_pair's_order": {"agree": 3, "disagree": 0}}, "all methods": {"on_each_member's_sign": {"agree": 1, "disagree": 2}, "on_each_pair's_order": {"agree": 3, "disagree": 0}}, "HSE06-D3(BJ) against r²SCAN+rVV10": {"on_each_member's_sign": {"agree": 3, "disagree": 0}, "on_each_pair's_order": {"agree": 3, "disagree": 0}, "mean_difference": 0.17, "mean_absolute_difference_as_percent_of_the_mean_size": 94.4, "mean_absolute_difference_in_changes_between_members_as_percent_of_their_mean_size": 8.8}, "rev-vdW-DF2 against r²SCAN+rVV10": {"on_each_member's_sign": {"agree": 3, "disagree": 0}, "on_each_pair's_order": {"agree": 3, "disagree": 0}, "mean_difference": 0.1, "mean_absolute_difference_as_percent_of_the_mean_size": 55.6, "mean_absolute_difference_in_changes_between_members_as_percent_of_their_mean_size": 5.9}, "RPBE against r²SCAN+rVV10": {"on_each_member's_sign": {"agree": 1, "disagree": 2}, "on_each_pair's_order": {"agree": 3, "disagree": 0}, "mean_difference": -0.31, "mean_absolute_difference_as_percent_of_the_mean_size": 172.2, "mean_absolute_difference_in_changes_between_members_as_percent_of_their_mean_size": 8.8}, "ωB97M-V on a cluster against r²SCAN+rVV10": {"on_each_member's_sign": {"agree": 3, "disagree": 0}, "on_each_pair's_order": {"agree": 3, "disagree": 0}, "mean_difference": 0.0567, "mean_absolute_difference_as_percent_of_the_mean_size": 31.5, "mean_absolute_difference_in_changes_between_members_as_percent_of_their_mean_size": 11.8}}}]}